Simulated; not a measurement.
{"formula": "Rh4GeSb3", "space_group": "Pm", "property": "optical response and colour of a metal", "method": {"name": "r²SCAN", "program": "dft", "known_error": "In our tests on 21 metals, its reflectance near 633 nm missed the measured one by 4 percentage points in the median, but by 19 to 28 in copper, TiN and AuAl₂, and in an earlier test by 38 in VN."}, "notes": ["The spectrum is that of independent particles, without local fields or spin–orbit coupling. The free electrons' damping isn't calculated, but taken as 0.1 eV. The transitions between bands are smeared by 0.1 eV, and their lifetimes, which would smooth peaks and dips, are left out.", "A reflectance is a flat surface's at normal incidence, and the colour is that of its mirror reflection in daylight. They and ε are means over polarisations. The film is free-standing and has that mean ε, and the sunlight is AM1.5G. The sphere is far smaller than the wavelength, and a value for a range is a mean over photon energy.", "The lowest plasmon is taken as the first energy at which ε₁ rises through zero with an ε₂ under 2, or under 5 if that zero is sharp. The strongest peak of energy loss can lie far higher. Over 8 eV ε₁ often grazes zero, so the plasmon can be many eV wide, and another zero could have counted. Its energy hasn't been tested against measurement."], "structure": {"cell": {"a": 5.843, "b": 3.815, "c": 6.376, "beta": 90.36}, "sites": [["Rh", "1a", 0, 0, 0], ["Rh", "1a", 0.4929, 0, 0.8772], ["Rh", "1b", 0.0078, 0.5, 0.3782], ["Rh", "1b", 0.4929, 0.5, 0.475], ["Ge", "1a", 0.2943, 0, 0.2756], ["Sb", "1a", 0.7978, 0, 0.5898], ["Sb", "1b", 0.1919, 0.5, 0.7746], ["Sb", "1b", 0.6848, 0.5, 0.0985]], "relaxed_in": "r²SCAN", "starting_structure": "a calculated one from the Open Quantum Materials Database"}, "values": {"unscreened_plasma_energy_of_free_electrons_eV": 3.32, "least_unscreened_plasma_energy_over_polarisations_eV": 2.74, "polarisation_of_plasmon_and_onset": "in the direction in which the crystal conducts best", "lowest_plasmon_eV": 19.42, "interband_onset_eV": null, "reflectance_percent": {"450 nm": 46, "550 nm": 52, "633 nm": 52, "650 nm": 52}, "permittivity_at_633_nm": {"ε1": 9.8, "ε2": 24}, "interband_ε2": {"0.5 eV": 18, "0.75 eV": 15, "1 eV": 16, "1.25 eV": 18, "1.5 eV": 20, "2 eV": 23, "3 eV": 16, "5 eV": 13}, "colour_CIELAB": {"L*": 77, "a*": -1, "b*": 5, "C*": 5}, "sunlight_absorbed_by_an_opaque_piece_percent": 50, "daylight_through_a_10_nm_film_percent": 22, "width_of_hyperbolic_range_eV": 0.0, "absorption_of_a_small_sphere_in_water_um2_per_um3": {"400 to 700 nm": 12, "700 to 1350 nm": 3.8}, "mean_interband_ε2_from_800_to_2500_nm": 17}, "ground_state": {"method": "r²SCAN", "program": "dft", "energy_above_hull_meV_per_atom": 11, "magnetic_order": "none"}, "notes_on_the_results": {"notes": ["The free electrons' plasma energy is 3.32 eV (4.1 along b, 3.0 nearly perpendicular to the ab plane and 2.7 at 5° from a). The plasmon is given for light polarised in the direction in which the crystal conducts best. That polarisation's ε₁ first rises through zero at 0.85 eV, but with an ε₂ of 23 that is too damped to count as a plasmon. The lowest zero that is sharp, or has little loss, is the plasmon at 19.42 eV.", "Up to 8 eV, the mean ε₂ of the transitions between bands has a local peak of 23 at 2.0 eV. For light polarised in the direction in which the crystal conducts best, the ε₂ of the transitions between bands is already over 1 at 0.3 eV, the lowest energy that is looked at, so no onset is given. A clear window, in which it stays under 1 just above the plasmon, is looked for only where the plasmon lies under 5 eV.", "At 633 nm, by axis, ε is 3.3 + 28i along b, 9.6 + 26i at 10° from c and 17 + 17i at 10° from a. Depending on the polarisation, the reflectance runs from 46 to 57%, a contrast of 11 points.", "The absorption of a small sphere of it in water has no strong, clear peak between 0.5 and 5 eV, but rises to 38 μm² per μm³ by 5 eV. The sphere's plasmon needs ε₁ near −3.5 and a small ε₂.", "From 4.41 eV to 5.24 eV, ε₁ is negative for one polarisation and positive for another, and that is the widest of several such stretches. But to count as hyperbolic it has to be larger in size than ε₂ in both, and no such range is 0.05 eV wide. Within that stretch it comes nearest at 5.07 eV, where ε is −1.4 + 13i along b and 1.6 + 14i at 5° from c."]}, "run_times": {"this_property": ["r²SCAN single point with independent-particle optics (8 atoms, 400 k-points, 200-point k-mesh for the optics, 128 bands, k·p interpolation between the k-points): 1.9 min on 4 vCPUs (AMD EPYC)."]}}